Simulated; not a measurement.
{"formula": "CaTiSiO5", "space_group": "C2/c", "property": "relaxed structure and ground state", "method": {"name": "r²SCANh", "program": "dft", "in_general": "The crystal is relaxed with density functional theory in a plane-wave PAW code, using r²SCANh, a hybrid of r²SCAN with a tenth of exact exchange, with spin. DFT starts from a learned potential's guess (PET-MAD or PET-OMat) where that lies near the starting structure, and from the starting structure too where the guess goes far. A few collinear magnetic orders are tried wherever a moment survives, and the relaxation keeps the starting symmetry unless such an order lowers it. All this is at 0 K, for perfectly ordered crystals, without zero-point energy, spin–orbit coupling, a Hubbard U or long-range dispersion forces. Here r²SCAN relaxes each crystal first and searches its magnetic orders. r²SCANh then relaxes it again on a coarser k-mesh, and its energy is corrected to the usual mesh by the change that r²SCAN shows between the two. That leaves an error of about 2 meV per atom in an insulator, and up to 20 in a metal. Where both functionals give a crystal no moments and a gap of over 0.15 eV, and r²SCAN shows that the coarser mesh displaces its structure, that is corrected in the same way."}, "structure": {"cell": {"a": 6.562, "b": 8.677, "c": 7.021, "beta": 113.82}, "sites": [["Ca", "4e", 0, 0.3295, 0.25], ["Ti", "4a", 0, 0, 0], ["Si", "4e", 0, 0.681, 0.25], ["O", "4e", 0, 0.0699, 0.25], ["O", "8f", 0.1006, 0.2124, 0.6166], ["O", "8f", 0.1855, 0.4352, 0.9097]], "relaxed_in": "r²SCANh", "starting_structure": "a calculated one from the Materials Project", "before_relaxation": {"space_group": "C2/c", "cell": {"a": 6.637, "b": 8.791, "c": 7.118, "beta": 113.81}, "sites": [["Ca", "4e", 0, 0.3293, 0.25], ["Ti", "4a", 0, 0, 0], ["Si", "4e", 0, 0.6809, 0.25], ["O", "4e", 0, 0.0692, 0.25], ["O", "8f", 0.1004, 0.2129, 0.6161], ["O", "8f", 0.1856, 0.4358, 0.9088]]}}, "values": {"volume_Å3_per_atom": 11.43, "density_g_per_cm3": 3.56, "band_gap_eV": 4.41, "least_direct_gap_eV": 4.51, "magnetic_order": "none"}, "measured": ["Measured at 298 K, in space group P2_1/c: a = 6.562 Å, b = 8.714 Å, c = 7.068 Å and β = 113.82° (Taylor and Brown, American Mineralogist 61, 435, 1976; COD 9000509). The relaxed volume is 1.1% smaller. The relaxed crystal is more symmetric than the measured one: its cell's shape differs by strains of up to 0.4%, and its atoms are displaced by up to 0.10 Å. The measured crystal has twice as many atoms in its primitive cell."], "notes_on_the_results": {"notes": ["Relaxed CaTiSiO₅: space group C2/c, 16 atoms in the primitive cell, 11.43 Å³ per atom, 3.56 g/cm³", "Neighbours: Ca has 9 O (7 at 2.25 to 2.59 and 2 at 3.22 Å) and 1 Si at 3.05 Å [2 more O at 3.56 Å]. Ti has 6 O (2 at 1.86, 2 at 1.98 and 2 at 2.02 Å) [TiO₆ octahedron]. Si has 4 O at 1.63 Å [SiO₄ tetrahedron, angles 104 to 112°]. O1 has 2 Ti at 1.86 Å (142° apart) and 1 Ca at 2.25 Å. O2 has 1 Si at 1.63 Å, 1 Ti at 2.02 Å (Si–O–Ti 127°) and 2 Ca at 2.43 and 2.59 Å. O3 has 1 Si at 1.63 Å, 1 Ti at 1.98 Å (Si–O–Ti 142°) and 2 Ca at 2.41 and 3.22 Å. The shortest Ti–Si distance is 3.28 Å, Ca–Ti 3.35 Å, Ti–Ti 3.51 Å, Si–Si 3.90 Å and Ca–Ca 3.96 Å.", "Formation energy: −3.354 eV per atom, from fcc Ca (space group Fm-3m), hcp Ti (space group P6_3/mmc), Si (space group Fd-3m) and O₂ molecules.", "Magnetism: no moments.", "r²SCAN had relaxed the crystal to 11.51 Å³ per atom.", "Band gap (r²SCANh): 4.41 eV, indirect, from a point near k = (0.38, 0, −0.22) to Γ. The least direct gap is 4.51 eV, at a point near k = (0, 0.24, 0). On this structure r²SCAN's gap is 3.51 eV, and its least direct gap is 3.62 eV. Here k is in the reciprocal axes of the conventional cell."]}, "run_times": {"this_calculation": ["The learned potential PET-MAD, first guess at the structure, which DFT may not use (16 atoms): 13 s on 4 vCPUs (AMD EPYC).", "r²SCAN single point, 2 runs (16 atoms): 16 s (3×3×3 k-mesh) and 40 s (48 k-points, spin-polarised) on 4 vCPUs (Intel Xeon).", "r²SCAN single point, 2 runs (16 atoms, 245 k-points): 6 s each on 16 vCPUs (AMD EPYC).", "r²SCAN relaxation (16 atoms, 48 k-points, 5 steps): 7 s on 16 vCPUs (AMD EPYC).", "r²SCANh relaxation (16 atoms, 3×3×3 k-mesh, 5 steps): 14 s on 16 vCPUs (AMD EPYC).", "r²SCAN single point with band energies (16 atoms, 48 k-points, bands at 109 k-points): 5 s on 16 vCPUs (AMD EPYC).", "r²SCAN single point with band energies, 2 runs (16 atoms, 48 k-points): 19 s (bands at 10 k-points) and 33 s (bands at 34 k-points) on 4 vCPUs (Intel Xeon).", "r²SCANh single point with band energies (16 atoms, 30 k-points, bands at 5 k-points): 27 s on 16 vCPUs (Intel Xeon).", "Together these used 25 vCPU-minutes."]}}